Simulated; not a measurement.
{"formula": "Mg2Ir", "space_group": "I4/mmm", "property": "relaxed structure and formation energy", "method": {"name": "r²SCAN", "program": "our DFT code", "known_error": "On alloys and other crystals with few anions or none in our tests, it missed measured formation enthalpies by 0.05 eV per atom and volumes by 1.5% on average. Its competing phases and elements may have used one too. Put on one zero, their energies agreed within 0.13 meV per atom in nine of ten, but about one magnetic run in fifty ended in another state."}, "notes": ["The values with spin–orbit coupling rest on a further run, with no atom moved. All the others leave it out. In our tests on six compounds, our DFT code and VASP differed by 0.01 eV per atom on average in the coupling's effect on the formation energy.", "The hull is built from a list of measured and predicted phases of these elements, in the same method. Most of those were relaxed by a learned potential and then loosely by DFT, which in a few left the potential's cell as it was.", "In our tests the cohesive energies of 22 transition metals missed by 0.4 eV per atom on average, and a compound carries its elements' errors in proportion.", "The states at the Fermi level are averaged over about 0.1 eV.", "The formation energy is relative to hcp Mg and fcc Ir."], "values": {"formation_energy_eV_per_atom": -0.351, "energy_above_hull_meV_per_atom": 16, "cohesive_energy_eV_per_atom": 3.87, "band_gap_eV": 0.0, "states_at_fermi_level_per_eV_per_atom": 0.29, "unenhanced_sommerfeld_coefficient_mJ_per_K2_per_mol_of_atoms": 0.67, "density_g_per_cm3": 8.07, "volume_Å3_per_atom": 16.51, "magnetic_order": "none", "formation_energy_with_spin_orbit_eV_per_atom": -0.331, "band_gap_with_spin_orbit_eV": 0.0, "states_at_fermi_level_with_spin_orbit_per_eV_per_atom": 0.3, "dimensions_of_bonding": 3, "is_polar": false, "nearest_neighbours_Å": {"Mg–Ir": 2.68}, "neighbours": {"Mg": "4 Ir at 2.68 Å and 9 Mg (1 at 2.82, 4 at 3.01 and 4 at 3.22 Å)", "Ir": "8 Mg at 2.68 Å [cube]"}, "shortest_distances_of_other_pairs_Å": {"Ir–Ir": 3.22}, "lowest_mixture_of_other_formulas": [{"formula": "Mg3Ir", "space_group": "P6_3cm", "share_of_atoms": 0.667, "formation_energy_eV_per_atom": -0.35, "structure_is_from": "the Materials Project"}, {"formula": "MgIr", "space_group": "Cmce", "share_of_atoms": 0.333, "formation_energy_eV_per_atom": -0.401, "structure_is_from": "the Materials Project"}], "energy_above_that_mixture_meV_per_atom": 16}, "structure": {"cell": {"a": 3.216, "c": 9.579}, "sites": [["Mg", "4e", 0, 0, 0.3529], ["Ir", "2a", 0, 0, 0]], "relaxed_in": "r²SCAN", "before_relaxation": {"source": "a calculated one, made by putting other elements into a structure from the Materials Project or the Crystallography Open Database and relaxing it with the learned potential PET-OMat", "space_group": "I4/mmm", "cell": {"a": 3.196, "c": 10.129}, "sites": [["Mg", "4e", 0, 0, 0.3558], ["Ir", "2a", 0, 0, 0]]}}, "notes_on_the_results": {"notes": ["DFT reaches this structure both by itself and after a learned potential has taken the relaxation's first steps. No distortion of lower symmetry was looked for, except any that an order of spins or orbitals brings, so the crystal may be unstable against one.", "Another structure of this formula, one from OQMD in space group Cmcm, lies 4 meV per atom above the crystal, which counts as a tie, and its volume is about 3% smaller.", "The relaxed crystal is itself among the listed phases, one built by analogy with a form of Mg₂Rh.", "No lower state came from starting with parallel spins."]}, "run_times": {"relaxation_and_ground_state": ["The learned potential PET-MAD, first guess at the structure, which DFT may not use (3 atoms): 9 s on 4 vCPUs (Intel Xeon).", "Our DFT code, r²SCAN single point, 5 runs (3 atoms): from 4 s (200 k-points, spin-polarised) to 7 s (800 k-points, spin-polarised, light settings) on 4 vCPUs (AMD EPYC), summing to 28 s.", "Our DFT code, r²SCAN relaxation, 2 runs (3 atoms): 6 s (288 k-points, 5 steps) and 9 s (800 k-points, 6 steps) on 4 vCPUs (AMD EPYC).", "Our DFT code, r²SCAN relaxation (3 atoms, 4,608 k-points, 7 steps): 10 s on 16 vCPUs (AMD EPYC).", "Our DFT code, r²SCAN single point with band energies (3 atoms, 864 k-points, bands at 348 k-points): 11 s on 4 vCPUs (AMD EPYC).", "Our DFT code, r²SCAN single point with density of states (3 atoms, 3,087 k-points): 11 s on 4 vCPUs (AMD EPYC).", "Our DFT code, r²SCAN+SOC single point with density of states (3 atoms, 3,087 k-points): 8 s on 16 vCPUs (AMD EPYC).", "Together these used 9.7 vCPU-minutes."]}}